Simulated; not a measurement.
{"formula": "Li4PbMnO6", "space_group": "C2", "property": "magnetic ordering temperature, exchange couplings and magnons", "method": {"name": "r²SCAN+U (U = 1.7 eV on Mn) fit to collinear orders' energies, with a classical Monte Carlo", "program": "The DFT code and UppASD 6.0.2", "known_error": "On oxides and fluorides with a U it was mostly too low, and came within a quarter of the measured ordering temperature for 7 of 9 in our first test but only 1 of 11 in a second, where it gave 0.1 to 2 times the measured one, and it was far too high for a ferromagnetic iodide."}, "notes": ["These values belong to the calculated collinear order, which may well not be the real one, and another order would have others.", "The couplings are from the energies of collinear orders, with the relaxed crystal held. 10 runs were made, in cells of up to 24 atoms. The k-meshes have 40 to 50 points.", "They are fitted to E = −Σ J e·e over pairs of unit vectors, so a positive J favours parallel spins. There are 5 couplings, out to 6.8 Å, which take in those of longer bonds. They have as many terms as there are energies, so nothing tests the fit.", "The model leaves out anisotropy, which can hold a collinear order against a small gain.", "The Curie–Weiss temperature is much rougher than an ordering temperature, and can have the wrong sign where couplings compete.", "A coupling's neighbours are the number of such pairs that an atom of its first site has, on average.", "With the same couplings, quantum spins S would have mean-field and Curie–Weiss temperatures (S + 1)/S times as large as these classical ones.", "With a U the couplings and magnons may still be too strong. Classical spins order too low, which can hide that in the temperature.", "The values leave out spin–orbit coupling.", "The remaining notes are on the crystal's structure and ground state.", "In our tests on oxides, the gap in r²SCAN with a U missed measured ones by 0.5 eV on average, and was about as often too wide as too narrow.", "r²SCAN+U can choose the wrong magnetic order, or give one to a crystal that really has none."], "caution": "Some of these results are doubtful; see the notes after them.", "structure": {"cell": {"a": 5.204, "b": 9.197, "c": 5.115, "beta": 108.22}, "sites": [["Li", "2a", 0, 0, 0], ["Li", "2a", 0, 0.2888, 0], ["Li", "2a", 0, 0.671, 0], ["Li", "2b", 0, 0.8184, 0.5], ["Pb", "2b", 0, 0.4842, 0.5], ["Mn", "2b", 0, 0.1534, 0.5], ["O", "4c", 0.221, 0.0078, 0.733], ["O", "4c", 0.23, 0.1525, 0.2713], ["O", "4c", 0.2204, 0.3026, 0.7341]], "relaxed_in": "r²SCAN+U (U = 1.7 eV on Mn)", "starting_structure": "a calculated one from the Open Quantum Materials Database"}, "values": {"neel_temperature_K": null, "mean_field_temperature_K": null, "curie_weiss_temperature_K": -32, "model_keeps_the_order": false, "magnon_bandwidth_meV": null, "mean_spins_with_what_they_induce_μB": {"Mn": 3.0}, "chief_couplings": [{"pair": "Mn–Mn", "distance_Å": 5.11, "neighbours": 2, "spins": "parallel", "J_meV": 0.33}, {"pair": "Mn–Mn", "distance_Å": 5.2, "neighbours": 2, "spins": "opposed", "J_meV": -1.83}, {"pair": "Mn–Mn", "distance_Å": 5.28, "neighbours": 4, "spins": "half opposed", "J_meV": -1.26}, {"pair": "Mn–Mn", "distance_Å": 6.05, "neighbours": 2, "spins": "opposed", "J_meV": -0.13}, {"pair": "Mn–Mn", "distance_Å": 6.76, "neighbours": 4, "spins": "half opposed", "J_meV": 0.03}]}, "ground_state": {"method": "r²SCAN+U", "program": "dft", "energy_above_hull_meV_per_atom": 31, "magnetic_order": "antiferromagnetic"}, "notes_on_the_results": {"notes": ["All of one atom's couplings add up to: Mn +4.57 meV. In such a sum each counts as positive where it favours this order. In the model, parallel spins lie 6.4 meV per spin above this order, with the structure held.", "Cooled in UppASD, the model ends in a spiral or canted state, 0.40 meV per spin below this order. That gain is 15.0% of the cooled state's energy. In that state the Mn–Mn pairs at 5.28 Å that are parallel in this order have a mean cosine of −0.35, and the Mn–Mn pairs at 5.28 Å that are opposed in this order have a mean cosine of −0.31.", "In a classical Monte Carlo (UppASD) the cooled state orders at 10 K, against 20 K in mean field. Since that state isn't the collinear order that was calculated, neither of its temperatures is given as a value."]}, "run_times": {"this_property": ["r²SCAN+U single point, 4 runs (24 atoms, spin-polarised): from 11 s to 33 s (both of those: 50 k-points) on 16 vCPUs (Intel Xeon), summing to 74 s.", "r²SCAN+U single point, 6 runs (24 atoms, 40 k-points, spin-polarised): 25 to 50 s each on 4 vCPUs (Intel Xeon), summing to 3.7 min.", "UppASD, classical Heisenberg Monte Carlo temperature scan with the model's ground state (2 spins and 14 couplings per cell, supercells of some thousands of spins): 44 s on 16 vCPUs (AMD EPYC).", "Together these used 46 vCPU-minutes."]}}